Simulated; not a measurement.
{"formula": "Tl2BaO2", "space_group": "R-3m", "property": "spin–orbit splittings at the band edges", "method": {"name": "r²SCAN with spin–orbit coupling", "program": "dft", "known_error": "In our tests on 11 semiconductors with no atom heavier than tellurium, r²SCAN's split-off energies were typically 5% under the measured ones (in Carrier and Wei, arXiv:cond-mat/0403409), while its gaps are usually too narrow, and its spin splittings have had only one test against measurement (Sakano et al., arXiv:1205.3005)."}, "notes": ["The bands, and so the gap, were made self-consistent with spin–orbit coupling, with no atom moved.", "The crystal has an inversion, which with time reversal keeps every level twofold, so no band's spins are split.", "Coordinates of k are in the reciprocal axes of the conventional cell.", "The remaining notes are on the crystal's structure and ground state.", "The gap in r²SCAN+rVV10 is typically 20 to 30% too narrow, by our tests."], "values": {"r²SCAN_gap_without_the_coupling_eV": 1.96, "r²SCAN_gap_with_the_coupling_eV": 1.86, "valence_top_at": "near k = (0, 0.29, 1.08)", "conduction_bottom_at": "Γ", "valence_spin_splitting_meV": 0, "valence_spin_splitting_coefficient_α_eV_Å": 0, "conduction_spin_splitting_meV": 0, "conduction_spin_splitting_coefficient_α_eV_Å": 0}, "structure": {"cell": {"a": 3.747, "c": 27.433}, "sites": [["Tl", "6c", 0, 0, 0.2227], ["Ba", "3a", 0, 0, 0], ["O", "6c", 0, 0, 0.3905]], "relaxed_in": "r²SCAN+rVV10", "starting_structure": "a calculated one from the Alexandria database"}, "ground_state": {"method": "r²SCAN+rVV10", "program": "dft", "energy_above_hull_meV_per_atom": 28, "magnetic_order": "none"}, "notes_on_the_results": {"notes": ["Without the coupling, neither edge is a threefold level that lies clear of the other bands, so no split-off energy is given."]}, "run_times": {"this_property": ["r²SCAN single point, 2 runs (5 atoms): 6 s (432 k-points) and 10 s (100 k-points) on 4 vCPUs.", "r²SCAN single point with band energies, 4 runs (5 atoms, 100 k-points): from 3 s (bands at 38 k-points) to 5 s (bands at 12 k-points) on 4 vCPUs, summing to 16 s.", "r²SCAN+SOC single point with band energies (5 atoms, 100 k-points, with a search for the band edges over many further k-points): 5 s on 16 vCPUs (AMD EPYC).", "Together these used 3.5 vCPU-minutes."]}}